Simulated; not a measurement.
{"formula": "Zr6MoTe2", "space_group": "P-62m", "property": "plasma frequency and Fermi velocity", "method": {"name": "r²SCAN", "program": "The DFT code and BoltzTraP2 26.3.1", "known_error": "In our tests on 28 metals, its plasma frequencies missed the measured ones by 13% in the median and were mostly too high, most of all in the magnets Fe and FeSn, at 1.7 and 2.6 times the measured."}, "notes": ["BoltzTraP2 interpolated the bands from 120 irreducible k-points. The sums over the Fermi surface are at 300 K, without spin–orbit coupling. The plasma frequency is Drude's, unscreened. All electrons are taken to have one mean free path λ, which isn't calculated. Correlations that make electrons heavier are left out.", "These are the figures of the magnetic order that is given, and can change much with that order."], "caution": "The crystal's structure or ground state is in some doubt; see the notes after the results.", "structure": {"cell": {"a": 7.899, "c": 3.664}, "sites": [["Zr", "3f", 0.4052, 0, 0], ["Zr", "3g", 0.7496, 0, 0.5], ["Mo", "1a", 0, 0, 0], ["Te", "2d", "1/3", "2/3", 0.5]], "relaxed_in": "r²SCAN", "starting_structure": "a calculated one from the Open Quantum Materials Database"}, "values": {"plasma_frequency_eV": 2.74, "rms_fermi_velocity_1e5_m_per_s": 2.75, "resistivity_times_mean_free_path_1e-16_ohm_m2": 20.6, "lowest_plasma_frequency_eV": 1.89, "highest_plasma_frequency_eV": 3.93, "resistivity_times_mean_free_path_along_best_axis_1e-16_ohm_m2": 10.7, "resistivity_times_mean_free_path_along_worst_axis_1e-16_ohm_m2": 38.2, "spin_polarisation_of_current_percent": 22}, "ground_state": {"method": "r²SCAN", "program": "dft", "energy_above_hull_meV_per_atom": 41, "magnetic_order": "ferromagnetic", "kind_of_order_is_decided_in_this_method": false}, "notes_on_the_results": {"notes": ["The plasma frequency is 1.89 eV in the ab plane and 3.93 along c, with a root mean square of 2.74.", "The resistivity times λ is 38.2 × 10⁻¹⁶ Ω m² in the ab plane and 10.7 along c, with a harmonic mean of 20.6.", "The mean plasma frequency is 2.15 eV for the majority spin and 1.71 eV for the minority spin, which add in squares. In these sums the two spins have 0.63 and 0.21 states per eV and atom, with root-mean-square velocities of 2.49 and 3.41 × 10⁵ m/s. With one relaxation time, the current's spin polarisation is 22%, in favour of the majority spin.", "The remaining notes are on the crystal's structure and ground state.", "The magnetic order is undecided, since the lowest states are too close to rank with confidence. DFT often gives a metal weak moments that the real one lacks, so this one's may not be real."]}, "run_times": {"this_property": ["r²SCAN single point with band energies, 3 runs (9 atoms, 672 k-points, spin-polarised): from 19 s (bands at 49 k-points) to 47 s (bands at 320 k-points) on 16 vCPUs (AMD EPYC), summing to 98 s.", "BoltzTraP2, band interpolation and Boltzmann transport, 2 runs (9 atoms): 4 s (17 bands, 49 irreducible k-points) and 4 s (19 bands, 120 irreducible k-points) on 4 vCPUs (Intel Xeon).", "Together these used 27 vCPU-minutes."]}}